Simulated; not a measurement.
{"formula": "Ag2ZnGeS4", "space_group": "I-4", "property": "infrared spectrum", "method": {"name": "r²SCAN, from the harmonic vibrations at Γ and the Born charges", "program": "dft", "known_error": "In our tests of r²SCAN on 200 measured infrared and Raman lines of 41 crystals, half of the frequencies were within 1.6% and nine in ten within 7%, soft ones worst, but no intensity was compared with a measurement."}, "notes": ["By symmetry, the optical modes are 3A, seen in Raman spectra alone; and 6B + 6E, seen in both Raman and infrared spectra.", "The lines are at their harmonic, transverse frequencies. Stability away from Γ wasn't calculated. Only some are described one by one, mostly the strongest. Intensities are areas, averaged over directions and for a mole of the formula as it's written. A relative one has the largest as 100. Brackets give the direction of the field that is absorbed. Only the main shares of the kinetic energy are given. A line with no motion named may still stretch bonds.", "The remaining notes are on the crystal's structure and ground state.", "r²SCAN puts Cu's and Ag's filled d levels too high, so such a compound's gap is typically 0.6 to 1.1 eV too narrow, and can close."], "caution": "Some of these results are doubtful; see the notes after them.", "values": {"infrared_active_lines": 12, "strongest_line_cm-1": 287, "its_intensity_km_per_mol": 578, "total_intensity_km_per_mol": 2001, "highest_polar_longitudinal_frequency_cm-1": 396, "lines": [{"frequency_cm-1": 31, "symmetry": "E (⊥ c)", "relative_intensity": 0, "raman_active": true, "kinetic_energy": "Ag 80%"}, {"frequency_cm-1": 148, "symmetry": "E (⊥ c)", "relative_intensity": 14, "raman_active": true, "kinetic_energy": "Zn 32%, Ge 27%, S 21%"}, {"frequency_cm-1": 168, "symmetry": "B (∥ c)", "relative_intensity": 17, "raman_active": true, "kinetic_energy": "Zn 47%, S 26%, Ge 18%"}, {"frequency_cm-1": 216, "symmetry": "B (∥ c)", "relative_intensity": 25, "raman_active": true, "kinetic_energy": "S 73%, Ge 22%"}, {"frequency_cm-1": 220, "symmetry": "E (⊥ c)", "relative_intensity": 16, "raman_active": true, "kinetic_energy": "S 83%"}, {"frequency_cm-1": 287, "symmetry": "E (⊥ c)", "relative_intensity": 100, "raman_active": true, "kinetic_energy": "S 70%, Zn 20%", "motion": "stretches Zn–S"}, {"frequency_cm-1": 309, "symmetry": "B (∥ c)", "relative_intensity": 5, "raman_active": true, "kinetic_energy": "S 88%", "motion": "stretches Zn–S"}, {"frequency_cm-1": 369, "symmetry": "B (∥ c)", "relative_intensity": 68, "raman_active": true, "kinetic_energy": "S 73%, Ge 27%", "motion": "stretches Ge–S"}, {"frequency_cm-1": 373, "symmetry": "E (⊥ c)", "relative_intensity": 100, "raman_active": true, "kinetic_energy": "S 73%, Ge 26%", "motion": "stretches Ge–S"}], "all_absorbing_lines_cm-1": [31, 55, 63, 94, 148, 168, 216, 220, 287, 309, 369, 373], "their_relative_intensities": [0, 0, 0, 1, 14, 17, 25, 16, 100, 5, 68, 100]}, "structure": {"cell": {"a": 5.744, "c": 10.411}, "sites": [["Ag", "2a", 0, 0, 0], ["Ag", "2c", 0, 0.5, 0.25], ["Zn", "2b", 0, 0, 0.5], ["Ge", "2d", 0, 0.5, 0.75], ["S", "8g", 0.2101, 0.2598, 0.6275]], "relaxed_in": "r²SCAN", "starting_structure": "a calculated one from the Materials Project"}, "ground_state": {"method": "r²SCAN", "program": "dft", "energy_above_hull_meV_per_atom": 0, "magnetic_order": "none"}, "notes_on_the_results": {"notes": ["The second strongest line, at 373 cm⁻¹, is 100% as strong as the strongest, so a small error could make them change places.", "The Born charges, as means over directions and each element's atoms, are 1.06 for Ag, 2.14 for Zn, 3.02 for Ge and −1.82 for S."]}, "run_times": {"this_property": ["r²SCAN DFPT Γ-point phonons, permittivity and Born charges with their ground state (8 atoms, 128 k-points, 128-point k-mesh for the field's response in a reduced basis): 2.5 min on 16 vCPUs (AMD EPYC)."]}}